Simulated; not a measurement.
{"series": "The ions of IrMe₂₋ₙClₙ, in the gas", "what_changes": "the number of Me ligands that Cl replaces, n", "about": "These values are gathered from the members' own records, and the series may have further members that aren't given here. A pair of members is compared in the methods that have both. The methods disagree on it if two put it in opposite orders, each by more than any stated margin, and it's otherwise too close to tell if one is within that margin. Signs are counted likewise. A percentage is null where the mean size is within the margin. Agreement between methods doesn't show that they're right.", "quantities": [{"quantity": "the vertical ionisation energy, in eV", "methods_and_checks": ["Single points in PySCF, in a triple-zeta basis with diffuse functions (quadruple zeta for CCSD(T)), on ωB97X-D3(BJ) structures, with a shared spin–orbit shift and, unless the value is vertical, zero-point energy. A member may never have been made. The check that follows covers only the members that are marked as within it. On 24 measured vertical ionisation energies of transition metals' compounds (d⁰ and d¹⁰ halides and oxides, metallocenes and two carbonyls), ωB97M-V is off by a mean of 0.22 eV (2.3%), which passes the limit of 5% that was set beforehand, as do its trends."], "members": [{"member": "IrMe2", "ωB97M-V": 7.96, "PBE0-D3(BJ)": 7.88, "r²SCAN-D4": 7.85, "B2GP-PLYP-D3(BJ)": 7.99, "CCSD(T)": 8.02}, {"member": "IrMeCl", "note": "The lowest state of IrMeCl⁺ at the neutral's structure differs from the neutral's by more than one electron's orbital, so a spectrum's first strong band may be another's. The quartet of IrMeCl lies too close to its doublet to be sure of its spin.", "ωB97M-V": 8.77, "PBE0-D3(BJ)": 8.66, "r²SCAN-D4": 8.59, "B2GP-PLYP-D3(BJ)": 8.81, "CCSD(T)": 8.79}, {"member": "IrCl2", "ωB97M-V": 10.1, "PBE0-D3(BJ)": 9.8, "r²SCAN-D4": 9.73, "B2GP-PLYP-D3(BJ)": 9.91, "CCSD(T)": 10.0}], "agreement": {"margin": 0.05, "all methods": {"on_each_member's_sign": {"agree": 3, "disagree": 0}, "on_each_pair's_order": {"agree": 3, "disagree": 0}}, "PBE0-D3(BJ) against ωB97M-V": {"on_each_member's_sign": {"agree": 3, "disagree": 0}, "on_each_pair's_order": {"agree": 3, "disagree": 0}, "mean_difference": -0.163, "mean_absolute_difference_as_percent_of_the_mean_size": 1.8, "mean_absolute_difference_in_changes_between_members_as_percent_of_their_mean_size": 10.3}, "r²SCAN-D4 against ωB97M-V": {"on_each_member's_sign": {"agree": 3, "disagree": 0}, "on_each_pair's_order": {"agree": 3, "disagree": 0}, "mean_difference": -0.22, "mean_absolute_difference_as_percent_of_the_mean_size": 2.5, "mean_absolute_difference_in_changes_between_members_as_percent_of_their_mean_size": 12.1}, "B2GP-PLYP-D3(BJ) against ωB97M-V": {"on_each_member's_sign": {"agree": 3, "disagree": 0}, "on_each_pair's_order": {"agree": 3, "disagree": 0}, "mean_difference": -0.04, "mean_absolute_difference_as_percent_of_the_mean_size": 1.0, "mean_absolute_difference_in_changes_between_members_as_percent_of_their_mean_size": 10.7}, "CCSD(T) against ωB97M-V": {"on_each_member's_sign": {"agree": 3, "disagree": 0}, "on_each_pair's_order": {"agree": 3, "disagree": 0}, "mean_difference": -0.00667, "mean_absolute_difference_as_percent_of_the_mean_size": 0.7, "mean_absolute_difference_in_changes_between_members_as_percent_of_their_mean_size": 7.5}}}, {"quantity": "the adiabatic ionisation energy, in eV", "methods_and_checks": ["Single points in PySCF, in a triple-zeta basis with diffuse functions (quadruple zeta for CCSD(T)), on ωB97X-D3(BJ) structures, with a shared spin–orbit shift and, unless the value is vertical, zero-point energy. A member may never have been made. Each ion has the lowest form that any start reached. Other isomers weren't searched for, and may lie lower. The check that follows covers only the members that are marked as within it. On 23 measured adiabatic ionisation energies of transition metals' compounds (small oxides, carbonyls, Cp compounds and three monofluorides), ωB97M-V is off by a mean of 0.22 eV (2.9%), which passes the limit of 5% that was set beforehand, as do its trends."], "members": [{"member": "IrMe2", "ωB97M-V": 7.9, "PBE0-D3(BJ)": 7.82, "r²SCAN-D4": 7.8, "B2GP-PLYP-D3(BJ)": 7.92, "CCSD(T)": 7.94}, {"member": "IrMeCl", "note": "The quartet of IrMeCl lies too close to its doublet to be sure of its spin.", "ωB97M-V": 8.63, "PBE0-D3(BJ)": 8.53, "r²SCAN-D4": 8.42, "B2GP-PLYP-D3(BJ)": 8.63, "CCSD(T)": 8.65}, {"member": "IrCl2", "ωB97M-V": 10.08, "PBE0-D3(BJ)": 9.77, "r²SCAN-D4": 9.72, "B2GP-PLYP-D3(BJ)": 9.89, "CCSD(T)": 9.98}], "agreement": {"margin": 0.05, "all methods": {"on_each_member's_sign": {"agree": 3, "disagree": 0}, "on_each_pair's_order": {"agree": 3, "disagree": 0}}, "PBE0-D3(BJ) against ωB97M-V": {"on_each_member's_sign": {"agree": 3, "disagree": 0}, "on_each_pair's_order": {"agree": 3, "disagree": 0}, "mean_difference": -0.163, "mean_absolute_difference_as_percent_of_the_mean_size": 1.8, "mean_absolute_difference_in_changes_between_members_as_percent_of_their_mean_size": 10.6}, "r²SCAN-D4 against ωB97M-V": {"on_each_member's_sign": {"agree": 3, "disagree": 0}, "on_each_pair's_order": {"agree": 3, "disagree": 0}, "mean_difference": -0.223, "mean_absolute_difference_as_percent_of_the_mean_size": 2.5, "mean_absolute_difference_in_changes_between_members_as_percent_of_their_mean_size": 11.9}, "B2GP-PLYP-D3(BJ) against ωB97M-V": {"on_each_member's_sign": {"agree": 3, "disagree": 0}, "on_each_pair's_order": {"agree": 3, "disagree": 0}, "mean_difference": -0.0567, "mean_absolute_difference_as_percent_of_the_mean_size": 0.8, "mean_absolute_difference_in_changes_between_members_as_percent_of_their_mean_size": 9.6}, "CCSD(T) against ωB97M-V": {"on_each_member's_sign": {"agree": 3, "disagree": 0}, "on_each_pair's_order": {"agree": 3, "disagree": 0}, "mean_difference": -0.0133, "mean_absolute_difference_as_percent_of_the_mean_size": 0.6, "mean_absolute_difference_in_changes_between_members_as_percent_of_their_mean_size": 6.4}}}, {"quantity": "the adiabatic electron affinity, in eV", "methods_and_checks": ["Single points in PySCF, in a triple-zeta basis with diffuse functions (quadruple zeta for CCSD(T)), on ωB97X-D3(BJ) structures, with a shared spin–orbit shift and, unless the value is vertical, zero-point energy. A member may never have been made. Each ion has the lowest form that any start reached. Other isomers weren't searched for, and may lie lower. The check that follows covers only the members that are marked as within it. On 36 measured adiabatic electron affinities of transition metals' compounds (mostly oxides and carbonyls, with only two halides), ωB97M-V is off by a mean of 0.20 eV (9.8%), which passes the limit of 12% that was set beforehand, as do its trends."], "members": [{"member": "IrMe2", "note": "The triplet of IrMe2⁻ lies too close to its singlet to be sure of its spin.", "ωB97M-V": 0.86, "PBE0-D3(BJ)": 0.92, "r²SCAN-D4": 1.0, "B2GP-PLYP-D3(BJ)": 1.13, "CCSD(T)": 1.18}, {"member": "IrMeCl", "note": "IrMeCl⁻ has 1 stretched or broken C–H bond (2.26 Å) and 1 new Ir–H contact at a bonding distance (1.54 Å). So this value isn't comparable with an intact ion's. The methods disagree on the spin of IrMeCl⁻: the triplet is lower in ωB97M-V, by up to 0.09 eV. The relaxed IrMeCl⁻ is taken as the singlet in every method. ωB97M-V is 0.49 eV from CCSD(T) for this value, so the main value is unsure. Its own record has more doubts.", "ωB97M-V": 2.24, "PBE0-D3(BJ)": 2.29, "r²SCAN-D4": 2.49, "B2GP-PLYP-D3(BJ)": 2.7, "CCSD(T)": 2.72}, {"member": "IrCl2", "ωB97M-V": 3.04, "PBE0-D3(BJ)": 2.94, "r²SCAN-D4": 2.88, "B2GP-PLYP-D3(BJ)": 3.06, "CCSD(T)": 3.06}], "agreement": {"margin": 0.05, "all methods": {"on_each_member's_sign": {"agree": 3, "disagree": 0}, "on_each_pair's_order": {"agree": 3, "disagree": 0}}, "PBE0-D3(BJ) against ωB97M-V": {"on_each_member's_sign": {"agree": 3, "disagree": 0}, "on_each_pair's_order": {"agree": 3, "disagree": 0}, "mean_difference": 0.00333, "mean_absolute_difference_as_percent_of_the_mean_size": 3.4, "mean_absolute_difference_in_changes_between_members_as_percent_of_their_mean_size": 7.3}, "r²SCAN-D4 against ωB97M-V": {"on_each_member's_sign": {"agree": 3, "disagree": 0}, "on_each_pair's_order": {"agree": 3, "disagree": 0}, "mean_difference": 0.0767, "mean_absolute_difference_as_percent_of_the_mean_size": 9.0, "mean_absolute_difference_in_changes_between_members_as_percent_of_their_mean_size": 18.8}, "B2GP-PLYP-D3(BJ) against ωB97M-V": {"on_each_member's_sign": {"agree": 3, "disagree": 0}, "on_each_pair's_order": {"agree": 3, "disagree": 0}, "mean_difference": 0.25, "mean_absolute_difference_as_percent_of_the_mean_size": 12.2, "mean_absolute_difference_in_changes_between_members_as_percent_of_their_mean_size": 20.2}, "CCSD(T) against ωB97M-V": {"on_each_member's_sign": {"agree": 3, "disagree": 0}, "on_each_pair's_order": {"agree": 3, "disagree": 0}, "mean_difference": 0.273, "mean_absolute_difference_as_percent_of_the_mean_size": 13.4, "mean_absolute_difference_in_changes_between_members_as_percent_of_their_mean_size": 21.1}}}, {"quantity": "the peak of the total cross section for ionisation by electrons, in Å²", "methods_and_checks": ["The binary-encounter-Bethe (BEB) model, on PySCF's Hartree–Fock orbitals with its threshold moved to DFT's ionisation energy, or on G₀W₀'s levels from ωB97X-D3(BJ). Both have core potentials beyond Ne. On 1 measured peak cross section of a transition metal's compound, BEB on Hartree–Fock's levels is off by 0.30 Å² (2.0%), but that is too few to judge."], "members": [{"member": "IrMe2", "BEB on Hartree–Fock's levels": 13.1, "BEB on G₀W₀'s levels": 15.0}, {"member": "IrMeCl", "note": "The quartet of IrMeCl lies too close to its doublet to be sure of its spin.", "BEB on Hartree–Fock's levels": 12.0, "BEB on G₀W₀'s levels": 14.1}, {"member": "IrCl2", "BEB on Hartree–Fock's levels": 10.7, "BEB on G₀W₀'s levels": 12.7}], "agreement": {"BEB on G₀W₀'s levels against BEB on Hartree–Fock's levels": {"on_each_member's_sign": {"agree": 3, "disagree": 0}, "on_each_pair's_order": {"agree": 3, "disagree": 0}, "mean_difference": 2.0, "mean_absolute_difference_as_percent_of_the_mean_size": 16.8, "mean_absolute_difference_in_changes_between_members_as_percent_of_their_mean_size": 8.3}}}, {"quantity": "the mean static electronic polarisability, in Å³", "methods_and_checks": ["ωB97M-V without its VV10 term, in PySCF, with all electrons in x2c-TZVPPall and diffuse functions. The polarisability is the electronic part alone, from the dipole in small static fields. The check that follows covers only the members that are marked as within it. On 16 measured polarisabilities (of hydrides, halides, three metallocenes and OsO4), ωB97M-V is off by a mean of 0.31 Å³ (3.6%), which passes the limit of 6% that was set beforehand, as do its trends."], "members": [{"member": "IrMe2", "ωB97M-V": 11.2}, {"member": "IrMeCl", "note": "The quartet of IrMeCl lies too close to its doublet to be sure of its spin.", "ωB97M-V": 10.5}, {"member": "IrCl2", "ωB97M-V": 10.2}]}]}